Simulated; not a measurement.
{"formula": "RhVO4", "space_group": "Cmmm", "property": "magnetic ground state among collinear orders", "method": {"name": "r²SCAN", "program": "dft", "known_error": "On oxides and halides that come out as metals without a U in our tests, it told rightly whether a magnet has a net moment or is an antiferromagnet in 25 of 44, and gave moments to 32 of 38 that have no magnetic order. Its competing phases and elements may have used any of our builds. Put on one zero, their energies agreed within 0.13 meV per atom in nine of ten, but about one magnetic run in fifty ended in another state."}, "notes": ["The moments are spins alone, and a site's is that within a sphere whose radius is about 0.4 of its atom's shortest bond.", "A label such as O1 counts that element's sites, in the structure's order.", "The polarisation is averaged over about 0.1 eV.", "Moments that are too large can reverse the polarisation's sign, as they do in iron.", "In our tests r²SCAN made most magnetic metals' net moments too large, a few by over half. A weak moment can be several times too large, and even a large one may not be real.", "Without a U, r²SCAN can turn an insulating oxide or halide with moments into a metal."], "caution": "Some of these results are doubtful; see the notes after them.", "structure": {"cell": {"a": 6.406, "b": 6.364, "c": 2.951}, "sites": [["Rh", "2a", 0, 0, 0], ["V", "2c", 0.5, 0, 0.5], ["O", "4g", 0.3098, 0, 0], ["O", "4j", 0, 0.2062, 0.5]], "relaxed_in": "r²SCAN", "starting_structure": "a calculated one from the Alexandria database"}, "values": {"magnetic_order": "ferromagnetic", "kind_of_order_is_decided_in_this_method": true, "net_moment_μB_per_formula_unit": 0.2, "magnetisation_T": 0.039, "site_moments_μB": {"Rh": -0.09, "V": 0.39, "O1": -0.05, "O2": -0.05}, "spin_polarisation_at_fermi_level_percent": 55, "list_of_orders": [{"order": "parallel spins", "energy_meV_per_magnetic_atom": 0}, {"order": "spins opposed in none of the V–V pairs at 2.95 Å and all at 4.51 Å", "energy_meV_per_magnetic_atom": 2.3}, {"order": "spins opposed in all of the V–V pairs at 2.95 Å and none at 4.51 Å (0.3 μB on V)", "energy_meV_per_magnetic_atom": 4.2}, {"order": "spins opposed in all of the V–V pairs at 2.95 Å and all at 4.51 Å", "energy_meV_per_magnetic_atom": 4.8}]}, "ground_state": {"method": "r²SCAN", "program": "dft", "energy_above_hull_meV_per_atom": 60}, "notes_on_the_results": {"notes": ["By their coarse meshes of k-points, the list's energies can be several meV off.", "The crystal lies 60 meV per atom above another structure of this formula, one from our own calculations in space group Cmcm.", "This is the lowest state found from eight collinear starts. The list's distances and energies, per V, are from rougher runs with fewer k-points, on the structure relaxed from parallel spins. With the two compared states relaxed and with the full k-points, the best other state lies 5.0 meV per V higher. The list leaves out further states, from +10.6 up."]}}